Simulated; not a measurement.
{"formula": "Sr4SnS5", "space_group": "I4", "property": "band gap", "method": {"name": "HSE06, without phonons or spin–orbit coupling, but for the values that name the coupling", "program": "dft", "known_error": "In our tests on 150 semiconductors to which it gave 1 to 4 eV, HSE06 missed the measured gap by 0.3 eV on average, and was up to about 1 eV too narrow in ionic ones."}, "notes": ["The change that spin–orbit coupling makes to the gap is from HSE06 made self-consistent with it.", "Coordinates of k are in the reciprocal axes of the conventional cell."], "values": {"band_gap_eV": 2.57, "gap_type": "indirect", "valence_top_at": "zone-boundary point k = (0.5, 0.5, 0.5)", "conduction_bottom_at": "zone-boundary point k = (1, 0, 0)", "least_direct_gap_eV": 2.86, "least_direct_gap_at": "zone-boundary point k = (0.5, 0, 0.5)", "band_gap_with_spin_orbit_eV": 2.57, "least_direct_gap_with_spin_orbit_eV": 2.82}, "structure": {"cell": {"a": 9.461, "c": 6.015}, "sites": [["Sr", "8c", 0.1014, 0.2993, 0], ["Sn", "2a", 0, 0, 0.4887], ["S", "2a", 0, 0, 0.0578], ["S", "8c", 0.0999, 0.3, 0.4983]], "relaxed_in": "r²SCAN+rVV10", "starting_structure": "a calculated one from the Alexandria database"}, "ground_state": {"method": "r²SCAN+rVV10", "program": "dft", "energy_above_hull_meV_per_atom": 24, "band_gap_eV": 2.13, "band_gap_with_spin_orbit_eV": 2.13, "magnetic_order": "none"}, "run_times": {"this_property": ["HSE06 single point with band energies, 2 runs (10 atoms): 21 s (3×3×3 k-mesh, bands at 3 k-points) and 40 s (45 k-points, bands at 6 k-points) on 16 vCPUs (AMD EPYC).", "HSE06+SOC single point with band energies (10 atoms, 3×3×3 k-mesh, bands at 3 k-points): 2.2 min on 16 vCPUs (AMD EPYC).", "Together these used 51 vCPU-minutes."]}}